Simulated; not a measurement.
{"case": "W in place of Ni at the interface of NiSi(010) on Si(001)", "method": "The results below are calculated by density functional theory, and not measured. Each follows the name of its functional. The learned potential PET-MAD relaxed 160 starting structures. From its lowest, r²SCAN in our DFT code (PAW, 500 eV, Gaussian smearing of 0.1 eV) relaxed 15 to 0.02 eV/Å on a shifted 3×3 k-mesh, and gave the listed sites' values on 6×6. The slab has a dipole correction. Its two ends are held, at the distance that PET-MAD's relaxation or else the clean cell gave, unless r²SCAN's stress across it was over 0.3 GPa and so reset that. HSE06, also in our DFT code, ran on the whole cell at r²SCAN's structures. Its value is its difference from r²SCAN on 4×4, added to r²SCAN's. Taking that on 3×3 instead moves the energies and shifts that are given by up to 0.01 eV. For 2 of HSE06's sites our DFT code warned that a state with a gap or unpaired electrons might lie lower, which wasn't pursued. Band edges are the bulk crystal's in the same functional, placed in the cell by the potential at its atoms. For the lower density, only each region's lowest site, and any undistorted rival of a distorted one, were relaxed again by r²SCAN in a wider cell, with spin where they had it and values on 3×3. The meshes leave a change of under about 0.03 eV between the densities unresolved. A site has spin only where a moment is given. Nothing has spin–orbit coupling.", "check_against_measurements": "This method failed its check against measurements: r²SCAN missed 14 segregation and partition energies at silicides and germanides by 0.46 eV (root mean square), against 0.28 eV for guessing zero, though nearly all of those rest on one study each and about half weren't at equilibrium. Its shifts at the lowest site missed 22 measured changes in the effective barrier, mostly at unknown densities of dopant, by 0.26 eV, against 0.29 eV for guessing no change, and had the right sign for only 11 of the 15 that were 0.1 eV or more. No measurement tested the segregation energy from the semiconductor's interior, which site is lowest, the barriers themselves, or any value in HSE06 or at the lower density.", "numerical_checks": "In 24 cases at contacts, r²SCAN single points in VASP came within 0.08 eV of our DFT code's for one segregation energy each and any shift, and a finer k-mesh moved those by up to 0.04 eV. A longer search found no lower site for that energy but for a form of Se in Si that only a dense sheet can take. A slab thinner by a fifth moved four dopants' energies at one contact by up to 0.07 eV from the semiconductor's interior and 0.13 eV from the metal's.", "limits": "This is one ordered interface at 0 K, with one dopant atom in each cell. It has no steps, dislocations, vacancies, clusters or second phases, which can dominate a real sample, and nothing tests whether so much of the dopant would dissolve.", "interface": "Calculated figures here are r²SCAN's, unless another method is named. NiSi (MnP type, space group Pnma, with a = 5.11, b = 3.35 and c = 5.57 Å before straining) is laid with its (010) face on Si(001), and its [0 0 1] direction along the semiconductor's [1 0 0]. The semiconductor has r²SCAN's own lattice, and the contact is strained to fit it, by −2.2% along that direction and +6.6% across it. This orientation was picked because it fits a small cell, and needn't be the one in which a real film grows. The Si ends in a plane of 4 Si. The next plane has 2 Si, and the one over it 4 Ni and 4 Si. At the interface, 2 Si lie off the contact's own sites, and are counted with it. The bonds from the semiconductor to the contact, up to 1.2 times the sum of the covalent radii, are 6 Si–Ni of 2.38 to 2.42 Å and 4 Si–Si of 2.37 to 2.39 Å. The slab has 29 Å of the semiconductor under 16 Å of the contact. The contact's far face is held on the strained crystal's sites, and is bare. Hydrogen closes every bond of the semiconductor's far face. The learned potential PET-MAD searched over where each crystal ends and how the two lie, with single atoms of Ni and Si added or removed, and r²SCAN relaxed 10 of its lowest structures. The lowest of those was taken. Short anneals with that potential then found no lower arrangement of the same atoms. The search may have missed a lower structure, and kept only abrupt ones, so any mixing or further reaction of the two crystals is left out. The structure wasn't compared with a measured one.", "definitions": "The segregation energy is that of the cell with W on the lowest site found at the interface, less that with it on the lowest found in one side's interior, both in place of Ni. It is negative where the dopant prefers the interface, which reaches from about 3.8 Å under the boundary to 4.1 Å over it. The boundary is the height at which Si, below, meets NiSi. The energies in sites count from that lowest site at the interface. Every cell is neutral and has one dopant, so in an interior too the dopants form a sheet. Its carriers can pass to the other side, 1 to 2 nm away, so that reference isn't a bulk crystal's at a set Fermi level. The shift is the doped cell's barrier for electrons less the clean cell's, from the electrostatic potential at the deep atoms of each side, so that it includes any band bending in the first 1 to 2 nm. The barrier for holes changes by as much the other way. A barrier lies between the Fermi level and a band edge of bulk Si, and is negative where the Fermi level is in that band. W was also tried in place of Si or as an interstitial, with DFT only where the potential put that near the lowest. Sites that replace different atoms are compared at the chemical potentials that the crystals Si and NiSi set.", "dopant_density_in_1e14_per_cm2": 1.69, "segregation_energy_eV": {"from the interior of NiSi": {"r2SCAN": -0.61, "HSE06": -0.66}}, "electron_barrier_shift_eV": {"r2SCAN": 0.04, "HSE06": 0.07}, "lowest_site_at_the_interface": {"relaxed_in": "r2SCAN", "place": "the second atomic layer of NiSi", "sort": "in place of Ni", "height_over_the_boundary_A": 1.3, "neighbours": "7 Si at 2.34 to 2.94 Å and 3 Ni at 2.73 to 3.04 Å", "replaces_atom": 87}, "barriers_eV": {"r2SCAN": {"clean": {"for electrons": 0.51, "for holes": 0.27}, "doped": {"for electrons": 0.55, "for holes": 0.23}}, "HSE06": {"clean": {"for electrons": 0.69, "for holes": 0.46}, "doped": {"for electrons": 0.76, "for holes": 0.39}}}, "at_a_lower_density_in_r2SCAN": {"dopant_density_in_1e14_per_cm2": 0.84, "segregation_energy_eV": {"from the interior of NiSi": -0.48}, "electron_barrier_shift_eV": 0.03, "neighbours_at_the_interface": "7 Si at 2.35 to 2.87 Å and 3 Ni at 2.74 to 2.96 Å"}, "over_all_sorts_of_site_in_r2SCAN": {"lowest_sort": {"at the interface": "in place of Ni", "inside Si": "as an interstitial", "inside NiSi": "in place of Ni"}, "segregation_energy_eV": {"from the interior of Si": -2.99, "from the interior of NiSi": -0.61}, "electron_barrier_shift_eV": 0.04}, "sites": [{"relaxed_in": "r2SCAN", "place": "the interior of Si", "sort": "as an interstitial", "height_over_the_boundary_A": -15.3, "neighbours": "10 Si at 2.43 to 2.75 Å", "counts_as_the_interface": false, "energy_eV": {"r2SCAN": 2.99}, "raises_the_upper_ends_levels_against_the_lowers_by_eV": {"r2SCAN": 0.21}}, {"relaxed_in": "r2SCAN", "place": "the second atomic layer of NiSi", "sort": "in place of Ni", "height_over_the_boundary_A": 1.1, "neighbours": "8 Si at 2.44 to 2.81 Å and 3 Ni at 2.73 to 3.00 Å", "replaces_atom": 90, "moved_off_that_site_A": 0.7, "counts_as_the_interface": true, "energy_eV": {"r2SCAN": 0.87}, "electron_barrier_shift_eV": {"r2SCAN": -0.09}}, {"relaxed_in": "r2SCAN", "place": "the second atomic layer of NiSi", "sort": "in place of Ni", "height_over_the_boundary_A": 1.3, "neighbours": "7 Si at 2.34 to 2.94 Å and 3 Ni at 2.73 to 3.04 Å", "replaces_atom": 87, "counts_as_the_interface": true, "energy_eV": {"r2SCAN": 0.0, "HSE06": 0.0}, "electron_barrier_shift_eV": {"r2SCAN": 0.04, "HSE06": 0.07}}, {"relaxed_in": "r2SCAN", "place": "the third atomic layer of NiSi", "sort": "in place of Ni", "height_over_the_boundary_A": 3.3, "neighbours": "7 Si at 2.43 to 2.87 Å and 5 Ni at 2.61 to 3.12 Å", "replaces_atom": 88, "counts_as_the_interface": true, "energy_eV": {"r2SCAN": 0.5}, "electron_barrier_shift_eV": {"r2SCAN": 0.1}}, {"relaxed_in": "r2SCAN", "place": "the third atomic layer of NiSi", "sort": "in place of Ni", "height_over_the_boundary_A": 3.3, "neighbours": "7 Si at 2.39 to 3.08 Å and 5 Ni at 2.59 to 3.10 Å", "replaces_atom": 89, "counts_as_the_interface": true, "energy_eV": {"r2SCAN": 0.43}, "electron_barrier_shift_eV": {"r2SCAN": 0.08}}, {"relaxed_in": "r2SCAN", "place": "the interior of NiSi", "sort": "in place of Ni", "height_over_the_boundary_A": 8.1, "neighbours": "7 Si at 2.39 to 3.15 Å and 6 Ni at 2.63 to 3.20 Å", "replaces_atom": 134, "counts_as_the_interface": false, "energy_eV": {"r2SCAN": 0.61, "HSE06": 0.66}}, {"relaxed_in": "r2SCAN", "place": "the interior of NiSi", "sort": "in place of Ni", "height_over_the_boundary_A": 9.7, "neighbours": "7 Si at 2.39 to 3.17 Å and 6 Ni at 2.62 to 3.20 Å", "replaces_atom": 132, "counts_as_the_interface": false, "energy_eV": {"r2SCAN": 0.61}}], "change_in_an_electrons_potential_energy": {"about": "In r²SCAN, with the dopant on that lowest site: the median over the other atoms in slices of 4 Å, against the deep atoms of Si.", "height_over_the_boundary_A": [-29, -26, -22, -18, -14, -10, -6, -2, 2, 6, 10, 14, 16], "eV": [0.0, 0.0, 0.0, 0.0, 0.0, 0.0, 0.0, 0.05, 0.06, -0.02, -0.04, -0.05, -0.05]}, "structures": {"about": "Cartesian positions in Å, both relaxed in r²SCAN. The doped one has the lowest site at the interface, and began from PET-MAD's relaxed structure. Atoms count from 1.", "cell": [[7.6993, 0.0, 0.0], [0.0, 7.6993, 0.0], [0.0, 0.0, 59.3897]], "boundary_z": 36.74, "held_atoms": [1, 2, 9, 10, 17, 18, 25, 26, 33, 34, 35, 36, 37, 38, 39, 40, 147, 148, 149, 150, 151, 152, 153, 154, 171, 172, 173, 174, 175, 176, 177, 178], "clean": ["Si 3.556 3.858 7.799", "Si 3.904 5.784 9.083", "Si 5.825 1.932 10.444", "Si 5.786 3.856 11.804", "Si 0.011 0.006 13.166", "Si 0.012 1.930 14.528", "Si 1.937 5.778 15.891", "Si 1.935 0.003 17.253", "Si 3.557 0.009 7.796", "Si 3.905 1.933 9.083", "Si 5.825 5.782 10.444", "Si 5.786 0.007 11.805", "Si 0.011 3.855 13.166", "Si 0.012 5.779 14.528", "Si 1.937 1.929 15.890", "Si 1.935 3.853 17.253", "Si 7.407 3.858 7.796", "Si 0.055 5.782 9.083", "Si 1.975 1.932 10.444", "Si 1.937 3.856 11.805", "Si 3.861 0.006 13.166", "Si 3.862 1.930 14.528", "Si 5.786 5.778 15.890", "Si 5.784 0.003 17.253", "Si 7.406 0.008 7.799", "Si 0.055 1.934 9.083", "Si 1.975 5.782 10.444", "Si 1.936 0.007 11.805", "Si 3.861 3.855 13.166", "Si 3.862 5.780 14.528", "Si 5.786 1.929 15.891", "Si 5.784 3.853 17.253", "H 2.082 3.857 7.602", "H 4.118 3.859 6.424", "H 2.084 0.009 7.591", "H 4.127 0.008 6.425", "H 0.279 3.859 6.425", "H 5.935 3.858 7.588", "H 5.932 0.008 7.600", "H 0.270 0.008 6.425", "Si 3.859 3.852 18.615", "Si 3.857 5.776 19.977", "Si 5.782 1.925 21.340", "Si 5.781 3.850 22.701", "Si 0.006 -0.002 24.063", "Si 0.001 1.922 25.426", "Si 1.928 5.769 26.794", "Si 1.928 0.003 28.147", "Si 3.855 3.844 29.509", "Si 3.859 0.002 18.615", "Si 3.858 1.926 19.977", "Si 5.782 5.775 21.338", "Si 5.780 -0.001 22.702", "Si 0.005 3.848 24.064", "Si 0.007 5.772 25.425", "Si 1.929 1.922 26.781", "Si 1.926 3.838 28.152", "Si 3.848 -0.007 29.513", "Si 0.009 3.852 18.615", "Si 0.008 5.776 19.977", "Si 1.932 1.925 21.338", "Si 1.931 3.848 22.702", "Si 3.855 -0.002 24.064", "Si 3.857 1.923 25.425", "Si 5.779 5.772 26.781", "Si 5.776 7.688 28.152", "Si -0.002 3.842 29.513", "Si 0.010 0.002 18.615", "Si 0.008 1.926 19.977", "Si 1.932 5.774 21.340", "Si 1.931 0.001 22.701", "Si 3.856 3.848 24.063", "Si 3.851 5.772 25.426", "Si 5.778 1.919 26.794", "Si 5.778 3.852 28.147", "Si 0.005 -0.005 29.509", "Si 3.829 5.765 30.875", "Si 5.771 1.904 32.279", "Si 5.777 3.892 33.576", "Si 0.016 0.007 34.948", "Si 7.343 1.905 36.366", "Si 3.870 1.921 30.871", "Si 5.776 5.771 32.189", "Si 5.762 7.633 33.616", "Si 7.671 3.826 34.983", "Si 0.278 5.784 36.328", "Ni 5.711 1.511 38.063", "Ni 5.641 5.404 40.013", "Ni 7.067 2.993 39.952", "Ni 7.149 6.713 38.418", "Si 4.907 7.123 38.496", "Si 7.265 0.743 39.878", "Si 0.269 5.192 39.936", "Si 5.413 3.681 38.493", "Ni 5.702 1.501 41.604", "Ni 5.645 5.414 43.167", "Ni 7.077 2.988 43.218", "Ni 7.123 6.811 41.546", "Si 4.842 7.041 41.595", "Si 7.313 0.703 43.198", "Si 0.212 5.178 43.202", "Si 5.453 3.766 41.587", "Si 5.757 5.413 37.058", "Si 7.679 1.916 30.875", "Si 1.922 5.754 32.279", "Si 1.927 0.042 33.577", "Si 3.866 3.857 34.947", "Si 3.494 5.755 36.365", "Si 0.021 5.770 30.871", "Si 1.927 1.921 32.189", "Si 1.912 3.784 33.616", "Si 3.821 7.676 34.983", "Si 4.127 1.934 36.328", "Ni 1.861 5.361 38.063", "Ni 1.791 1.555 40.013", "Ni 3.217 6.843 39.952", "Ni 3.299 2.863 38.418", "Si 1.058 3.274 38.496", "Si 3.416 4.592 39.878", "Si 4.119 1.342 39.936", "Si 1.563 7.531 38.493", "Ni 1.852 5.351 41.604", "Ni 1.795 1.564 43.167", "Ni 3.227 6.838 43.218", "Ni 3.274 2.961 41.546", "Si 0.992 3.191 41.595", "Si 3.464 4.552 43.198", "Si 4.061 1.329 43.202", "Si 1.604 7.615 41.587", "Si 1.907 1.563 37.058", "Ni 1.836 5.368 44.813", "Ni 1.794 1.559 46.457", "Ni 3.224 6.838 46.417", "Ni 3.272 2.939 44.824", "Si 1.011 3.174 44.820", "Si 3.465 4.565 46.432", "Si 4.068 1.321 46.430", "Si 1.603 7.654 44.816", "Ni 1.843 5.353 48.039", "Ni 1.795 1.554 49.633", "Ni 3.222 6.834 49.646", "Ni 3.274 2.944 48.051", "Si 0.991 3.185 48.040", "Si 3.461 4.565 49.681", "Si 4.069 1.315 49.676", "Si 1.602 7.620 48.042", "Ni 1.846 5.352 51.273", "Ni 1.801 1.547 52.890", "Ni 3.231 6.826 52.890", "Ni 3.276 2.932 51.273", "Si 1.002 3.167 51.273", "Si 3.466 4.553 52.890", "Si 4.075 1.312 52.890", "Si 1.611 7.626 51.273", "Ni 5.685 1.518 44.813", "Ni 5.644 5.409 46.457", "Ni 7.074 2.988 46.417", "Ni 7.122 6.789 44.824", "Si 4.860 7.024 44.820", "Si 7.315 0.715 46.432", "Si 0.219 5.170 46.430", "Si 5.453 3.804 44.816", "Ni 5.693 1.503 48.039", "Ni 5.645 5.404 49.633", "Ni 7.072 2.984 49.646", "Ni 7.124 6.794 48.051", "Si 4.840 7.035 48.040", "Si 7.311 0.716 49.681", "Si 0.220 5.164 49.676", "Si 5.452 3.770 48.042", "Ni 5.695 1.502 51.273", "Ni 5.651 5.397 52.890", "Ni 7.080 2.977 52.890", "Ni 7.125 6.782 51.273", "Si 4.851 7.017 51.273", "Si 7.315 0.703 52.890", "Si 0.225 5.162 52.890", "Si 5.460 3.776 51.273"], "doped": ["Si 3.556 3.858 7.624", "Si 3.904 5.784 8.908", "Si 5.825 1.923 10.269", "Si 5.788 3.845 11.631", "Si 0.014 -0.012 12.993", "Si 0.016 1.910 14.355", "Si 1.941 5.751 15.719", "Si 1.940 -0.025 17.081", "Si 3.557 0.009 7.622", "Si 3.905 1.933 8.908", "Si 5.825 5.773 10.269", "Si 5.788 -0.004 11.631", "Si 0.014 3.837 12.993", "Si 0.016 5.759 14.356", "Si 1.941 1.902 15.718", "Si 1.940 3.824 17.081", "Si 7.407 3.858 7.621", "Si 0.055 5.782 8.909", "Si 1.976 1.923 10.269", "Si 1.939 3.845 11.631", "Si 3.863 -0.012 12.993", "Si 3.866 1.910 14.356", "Si 5.790 5.751 15.718", "Si 5.790 -0.026 17.081", "Si 7.406 0.008 7.624", "Si 0.055 1.934 8.908", "Si 1.975 5.773 10.270", "Si 1.938 -0.004 11.631", "Si 3.863 3.837 12.993", "Si 3.866 5.759 14.356", "Si 5.790 1.902 15.718", "Si 5.790 3.824 17.081", "H 2.082 3.857 7.427", "H 4.118 3.859 6.250", "H 2.084 0.009 7.416", "H 4.127 0.008 6.250", "H 0.279 3.859 6.251", "H 5.935 3.858 7.413", "H 5.932 0.008 7.425", "H 0.270 0.008 6.250", "Si 3.866 3.816 18.444", "Si 3.866 5.738 19.806", "Si 5.790 1.880 21.172", "Si 5.790 3.804 22.533", "Si 0.017 -0.057 23.895", "Si 0.016 1.867 25.255", "Si 1.938 5.706 26.633", "Si 1.940 -0.059 27.985", "Si 3.871 3.766 29.344", "Si 3.866 -0.033 18.444", "Si 3.866 1.888 19.807", "Si 5.790 5.730 21.169", "Si 5.789 -0.049 22.535", "Si 0.017 3.796 23.895", "Si 0.018 5.716 25.261", "Si 1.940 1.860 26.616", "Si 1.936 3.771 27.993", "Si 3.869 -0.069 29.343", "Si 0.015 3.816 18.444", "Si 0.016 5.738 19.807", "Si 1.941 1.880 21.169", "Si 1.941 3.803 22.532", "Si 3.863 -0.057 23.897", "Si 3.866 1.868 25.257", "Si 5.790 5.708 26.618", "Si 5.792 7.630 27.980", "Si 0.005 3.765 29.355", "Si 0.016 -0.033 18.444", "Si 0.015 1.888 19.808", "Si 1.941 5.730 21.169", "Si 1.941 -0.047 22.532", "Si 3.865 3.796 23.896", "Si 3.861 5.715 25.263", "Si 5.792 1.859 26.618", "Si 5.791 3.781 27.979", "Si 0.014 -0.071 29.346", "Si 3.863 5.696 30.691", "Si 5.776 1.823 32.139", "Si 5.790 3.815 33.436", "Si 0.035 -0.144 34.775", "Si 7.569 1.836 36.091", "Si 3.880 1.845 30.720", "Si 5.792 5.693 32.037", "Si 5.752 7.544 33.486", "Si 7.730 3.791 34.785", "Si 0.218 5.684 36.241", "W 5.912 1.673 38.008", "Ni 5.577 5.512 40.016", "Ni 7.036 3.023 40.097", "Ni 7.212 6.696 38.404", "Si 4.916 7.236 38.504", "Si 7.371 0.721 39.901", "Si 0.247 5.154 39.939", "Si 5.276 3.854 38.568", "Ni 5.668 1.527 41.584", "Ni 5.642 5.441 43.198", "Ni 7.076 3.003 43.147", "Ni 7.137 6.807 41.540", "Si 4.849 7.073 41.614", "Si 7.307 0.714 43.175", "Si 0.208 5.199 43.196", "Si 5.410 3.836 41.593", "Si 5.701 5.529 37.046", "Si 7.685 1.839 30.728", "Si 1.954 5.685 32.070", "Si 1.940 -0.070 33.406", "Si 3.867 3.772 34.794", "Si 3.449 5.612 36.274", "Si 0.029 5.700 30.702", "Si 1.935 1.841 32.043", "Si 1.950 3.743 33.421", "Si 3.797 7.551 34.858", "Si 4.191 1.852 36.161", "Ni 1.758 5.230 37.978", "Ni 1.840 1.521 39.963", "Ni 3.231 6.859 39.963", "Ni 3.171 2.950 38.326", "Si 0.769 3.089 38.340", "Si 3.302 4.610 39.883", "Si 4.101 1.433 39.889", "Si 1.658 7.448 38.405", "Ni 1.848 5.381 41.609", "Ni 1.789 1.576 43.197", "Ni 3.222 6.855 43.226", "Ni 3.275 2.972 41.566", "Si 1.032 3.193 41.564", "Si 3.459 4.573 43.208", "Si 4.056 1.345 43.193", "Si 1.615 7.649 41.579", "Si 2.027 1.478 36.965", "Ni 1.828 5.379 44.812", "Ni 1.787 1.576 46.447", "Ni 3.219 6.848 46.430", "Ni 3.264 2.955 44.828", "Si 0.984 3.188 44.803", "Si 3.462 4.576 46.428", "Si 4.070 1.331 46.422", "Si 1.595 7.659 44.826", "Ni 1.838 5.361 48.043", "Ni 1.794 1.557 49.636", "Ni 3.223 6.838 49.636", "Ni 3.274 2.950 48.042", "Si 0.994 3.190 48.044", "Si 3.461 4.564 49.678", "Si 4.064 1.322 49.680", "Si 1.596 7.636 48.037", "Ni 1.846 5.352 51.273", "Ni 1.801 1.547 52.890", "Ni 3.231 6.826 52.890", "Ni 3.276 2.932 51.273", "Si 1.002 3.167 51.273", "Si 3.466 4.553 52.890", "Si 4.075 1.312 52.890", "Si 1.611 7.626 51.273", "Ni 5.691 1.528 44.793", "Ni 5.647 5.408 46.442", "Ni 7.069 2.999 46.432", "Ni 7.117 6.812 44.828", "Si 4.849 7.042 44.829", "Si 7.308 0.732 46.434", "Si 0.218 5.176 46.428", "Si 5.459 3.798 44.806", "Ni 5.686 1.513 48.049", "Ni 5.642 5.410 49.638", "Ni 7.072 2.987 49.647", "Ni 7.122 6.798 48.041", "Si 4.848 7.038 48.035", "Si 7.309 0.714 49.680", "Si 0.215 5.171 49.677", "Si 5.449 3.785 48.045", "Ni 5.695 1.502 51.273", "Ni 5.651 5.397 52.890", "Ni 7.080 2.977 52.890", "Ni 7.125 6.782 51.273", "Si 4.851 7.017 51.273", "Si 7.315 0.703 52.890", "Si 0.225 5.162 52.890", "Si 5.460 3.776 51.273"]}, "run_times": ["r²SCAN relaxation in our DFT code, 20 runs (178 to 356 atoms): 211 to 522 s each on 16 vCPUs (AMD EPYC, Intel Xeon).", "search of the dopant's sites with the learned potential PET-MAD (178 atoms): 505 s on 16 vCPUs (Intel Xeon).", "r²SCAN single point in our DFT code, 17 runs (2 to 179 atoms): 3 to 651 s each on 16 vCPUs (AMD EPYC).", "HSE06 single point in our DFT code, 3 runs (178 atoms): 549 to 927 s each on 60 vCPUs (Intel Xeon).", "HSE06 single point in our DFT code, 3 runs (178 atoms): 417 to 599 s each on 32 vCPUs (AMD EPYC).", "r²SCAN relaxation in our DFT code, 3 runs (356 atoms): 338 to 438 s each on 32 vCPUs (AMD EPYC).", "r²SCAN single point in our DFT code, 3 runs (356 atoms): 265 to 497 s each on 32 vCPUs (AMD EPYC).", "r²SCAN band edges of a bulk crystal in our DFT code, 2 runs (2 atoms): 5 s each on 16 vCPUs (AMD EPYC).", "HSE06 band edges of a bulk crystal in our DFT code (2 atoms): 7 s on 16 vCPUs (AMD EPYC)."]}